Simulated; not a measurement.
{"defect": "Zn in place of Al", "place": "0.7 Å into the amorphous Al₂O₃ from interface 2, amorphous In₃GaZn₂O₈ over amorphous Al₂O₃", "stack": "amorphous Al₂O₃ on amorphous In₃GaZn₂O₈", "series": ["Zn on the Al site of amorphous Al₂O₃ in a stack of amorphous Al₂O₃ on amorphous In₃GaZn₂O₈, by its depth at interface 2, amorphous In₃GaZn₂O₈ over amorphous Al₂O₃"], "model": "The clean cell has 270 atoms and is 11.0 × 11.0 Å in the plane. It repeats 15 Å of amorphous In₃GaZn₂O₈ and 12 Å of amorphous Al₂O₃, with no vacuum. The periodic stack has 15 Å of amorphous In₃GaZn₂O₈ and 12 Å of amorphous Al₂O₃, with two abrupt interfaces and no hydrogen. Both glasses were melted and quenched together, with walls to keep their cations from mixing, on the learned potential NEP89, and then annealed on the learned potential PET-MAD, while a restraint kept the layers from polarising along the normal. This one was chosen from 8 that r²SCAN relaxed, by their energies, gaps, built-in fields and odd coordinations. It was quenched as InGaZnO₄, and In then replaced half of the Ga, evenly in depth and on the sites with more neighbours. r²SCAN aged it by keeping whichever of 882 local disturbances lowered it, and relaxed its atoms and its period at a fixed area. The glass rearranged on that replacement, with atoms moving by up to 2.1 Å, so a site may have other neighbours than in the InGaZnO₄ stack. It is one model of many possible local structures.", "method": "Plane-wave PAW DFT in our DFT code, with waves that fade out about a cutoff of 510 eV and end at 561, the one k-point (¼, ¼, ¼) and 0.01 eV of Gaussian smearing. The meta-GGA r²SCAN and the screened hybrid HSE06 each relaxed all the atoms, at a fixed lattice. The learned potential PET-MAD, which knows no charge, relaxed 46 starts near this site and proposed 13 forms. Rough neutral single points, and then the relaxed states' orbitals, suggested which charges could be stable with the Fermi level between about -0.5 and 3.9 eV on HSE06's scale below. No charge past ±4 was tried, nor past ±2 in a cell that differs from the clean one only by an O atom or an added H. r²SCAN relaxed the likeliest forms, and some that were built by rule, with the charge +1, 0 or −1. In each charge that it held, it also relaxed any new form among the lowest two that another learned potential found from those forms and 32 or more distortions. That search had two rounds, whose starts and forms are counted together, repeats included. The second had more and other distortions, and handed up to twice as many forms to r²SCAN. HSE06 relaxed the lowest of them and further starts, with the charge +1, 0 or −1. Each charge's lowest state was then solved again, in every functional, with a free spin and a search for lower electronic states. A charge counts only if it stays at the defect. Its periodic images are removed by this study's own solution of Komsa and Pasquarello's model, with a Gaussian charge and a fitted dipole between layers of calculated permittivity, lined up at the far atoms. As a check, HSE06 relaxed each state again in a cell of twice the area, without that search. A layer's band edges are calculated apart, in the same functional on a k-mesh, and lined up by the potential at its inner atoms. They are the bulk material's, and lack a thin layer's confinement, though a monolayer's are those of the lone sheet. A crystal's have r²SCAN's shift from spin–orbit coupling, which nothing else has, and a glass's lie in the tails of its bands. No energy has vibrations or temperature.", "known_errors": "Against 10 measured levels of dangling bonds at Si and SiC under SiO₂, HSE06 was 0.58 eV off on average (28% of the gap). That failed our check, as it did no better between like cases than predicting no change. On Si its +1/0 levels were on average 0.31 eV too low (28%), and its 0/−1 levels 0.13 eV too high (12%). On SiC those of a C adatom over a second-layer C, which may not be the measured centre, were 2.01 eV too high (62%). Against 46 measured levels of main-group defects in bulk crystals, placed in the middle of such stacks' channels, HSE06 gave a value for 43, and was 0.13 eV off on average (7% of the gap). That missed our marks, but beat predicting no change between like cases. Against 24 measured levels of transition metals placed likewise, HSE06 was 0.18 eV off on average (13% of the gap). That passed our check. Against 9 measured levels in insulators, which are less surely assigned, HSE06 gave a value for 7, and was 0.54 eV off on average (8% of the insulator's calculated gap), mostly too low. That missed our marks, but beat predicting no change between like cases. Against 36 measured valence offsets at insulators, HSE06 was 0.73 eV off on average (36% of their size), mostly too low. That missed our marks, but beat predicting no change between like cases. HSE06's isotropic hyperfine couplings were a median of 22% from 9 measured ones. That missed our marks, but beat predicting no change between like cases. A 4×4 k-mesh moved r²SCAN's formation energies of seven defects by up to 0.03 eV (about 1%) in a stack on Si that is 12 Å wide, and a Si vacancy's by 0.18 eV (about 5%) in one of 11 Å. The search for forms had one round unless the method says two, and it can miss a lower one, above all in a glass. After one round, a harder search put some charge over 0.1 eV lower in r²SCAN in 18 of 70 random defects, by 0.55 eV on average (19% of those formation energies) and up to 1.3. After two, a third round did so in 8 of 50 others, by 0.47 eV on average (23% of those formation energies) and up to 1.0. A state with fewer than two unpaired electrons had our DFT code's light search for lower electronic states, and its standard one lowered none of 180 such states. In 139 defects, VASP's r²SCAN levels on the same structures differed by 0.02 eV on average (0.8% of the first layer's HSE06 gap).", "notes": ["The defect may have further levels in its own layer's wider gap, since a charge whose orbital lies in the bands of amorphous In₃GaZn₂O₈ can't be kept on it here.", "A level within about 1 eV of an edge of amorphous Al₂O₃ may be that of a carrier which the glass traps by itself, beside the defect.", "In the cell of twice the area, the stack rearranged far from the defect in charge 0 and −1, so that gives no check."], "conventions": "Edges, levels and orbitals count from each functional's own valence edge of amorphous In₃GaZn₂O₈, where that layer comes nearest to the defect. A formation energy has the Fermi level there, and exchanges atoms with hcp Zn and fcc Al. A solid element has its r²SCAN structure, a dense k-mesh, and no spin unless it's Cr, Mn, Fe, Co or Ni. A hybrid's energy for a metal is a doubtful zero, as the program often warned there of an unstable state, and its search lowered Co and Ni by 0.1 to 0.3 eV an atom. Atoms keep their numbers in the clean stack. The near atoms' places count from the defect's centre, with z across the layers. Each is at its periodic image nearest that, so a bond may cross the cell's edge. An IAO charge is an atom's charge in our DFT code's intrinsic atomic orbitals. A distortion includes any shift of whole layers against each other, which so small a cell can exaggerate.", "the_site_in_the_clean_stack_in_HSE06": {"atoms": [{"atom": "Al148", "bonds_angstrom": ["O 1.829", "O 1.856", "O 1.875", "O 1.881", "O 1.937"], "iao_charge": 1.27}]}, "band_edges_eV": {"HSE06": {"amorphous In₃GaZn₂O₈": {"valence": 0.0, "conduction": 2.26}, "amorphous Al₂O₃": {"valence": -0.48, "conduction": 4.96}}, "HISS": {"amorphous In₃GaZn₂O₈": {"valence": 0.0, "conduction": 3.19}, "amorphous Al₂O₃": {"valence": -0.57, "conduction": 5.94}}, "TASK": {"amorphous In₃GaZn₂O₈": {"valence": 0.0, "conduction": 2.07}, "amorphous Al₂O₃": {"valence": -0.6, "conduction": 5.52}}, "r²SCAN": {"amorphous In₃GaZn₂O₈": {"valence": 0.0, "conduction": 1.18}, "amorphous Al₂O₃": {"valence": -0.48, "conduction": 3.89}}}, "lowest held charges as the Fermi level rises through the gap of amorphous In₃GaZn₂O₈": {"HSE06": ["0", "−1"], "HISS": ["0", "−1"], "TASK": ["−1"], "r²SCAN": ["−1"]}, "charge_transition_levels": [{"charges": "0/−1", "eV": {"HSE06": 0.18, "HISS": 0.4, "TASK": -0.31}, "against amorphous In₃GaZn₂O₈": {"in the gap": ["HSE06", "HISS"], "under the valence edge": ["TASK"]}, "in_HSE06": {"both_charges_can_be_the_lowest": true, "from the edges of amorphous In₃GaZn₂O₈, eV": {"over_valence": 0.18, "under_conduction": 2.08}, "from the edges of amorphous Al₂O₃, eV": {"over_valence": 0.66, "under_conduction": 4.78}, "at the fixed atoms of charge 0": {"vertical_level_eV": 1.09, "relaxation_energy_eV": 0.91}}}], "charge_states": [{"charge": "0", "formation_energy_eV": {"HSE06": 5.93, "HISS": 6.37}, "in_HSE06": {"net_spin_moment_mu_B": 1, "atoms": [{"atom": "Zn271", "bonds_angstrom": {"O197": 1.882, "O209": 1.903, "O214": 1.938, "O80": 1.953}, "bond_angles_degrees": [83.4, 85.2, 94.6, 98.9, 164.3, 165.1], "iao_charge": 1.67}, {"atom": "O80", "bonds_angstrom": {"Zn271": 1.953, "In26": 2.138, "Zn49": 2.156, "In32": 2.207}, "bond_angles_degrees": [97.4, 98.5, 99.7, 100.0, 121.9, 132.2], "iao_charge": -0.9, "iao_charge_in_the_clean_stack": -0.93}, {"atom": "O97", "bonds_angstrom": {"Al165": 1.793, "Al170": 1.814, "In9": 2.179}, "bond_angles_degrees": [106.1, 113.8, 132.8], "iao_charge": -0.88, "iao_charge_in_the_clean_stack": -0.86}, {"atom": "Al187", "bonds_angstrom": {"O99": 1.764, "O92": 1.772, "O251": 1.804, "O249": 1.899}, "bond_angles_degrees": [88.5, 94.7, 109.1, 116.3, 117.2, 121.4], "iao_charge": 1.34, "iao_charge_in_the_clean_stack": 1.33}, {"atom": "O124", "bonds_angstrom": {"Al173": 1.707, "Al190": 1.874, "Al152": 1.907}, "bond_angles_degrees": [90.7, 114.8, 143.0], "iao_charge": -0.9, "iao_charge_in_the_clean_stack": -0.89}, {"atom": "Al155", "bonds_angstrom": {"O94": 1.776, "O252": 1.794, "O120": 1.811, "O99": 1.859}, "bond_angles_degrees": [93.4, 95.6, 98.7, 107.6, 129.9, 137.1], "iao_charge": 1.26, "iao_charge_in_the_clean_stack": 1.27}, {"atom": "Al151", "bonds_angstrom": {"O217": 1.786, "O236": 1.795, "O139": 1.862, "O125": 1.923, "O73": 1.974}, "iao_charge": 1.32, "iao_charge_in_the_clean_stack": 1.32}, {"atom": "O233", "bonds_angstrom": {"Al147": 1.781, "Al141": 1.844, "Al150": 1.852}, "bond_angles_degrees": [102.3, 111.5, 131.4], "iao_charge": -0.88, "iao_charge_in_the_clean_stack": -0.84}], "new_bonds_angstrom": {"O73–Al151": 1.97, "O80–Zn271": 1.95, "O197–Zn271": 1.88, "O209–Zn271": 1.9, "O214–Zn271": 1.94}, "broken_bonds_angstrom": {"O97–Al187": 2.5, "O124–Al155": 2.55, "Al151–O233": 2.66, "Al165–O222": 2.71}, "largest_move_of_a_host_atom_angstrom": {"within 5 Å": 0.67, "beyond": 0.56}, "hirshfeld_spins": {"O80": 0.31, "O214": 0.21, "Zn271": 0.16, "O209": 0.11}, "hyperfine_couplings_MHz": [{"atom": "Zn271", "isotope": "Zn-67", "isotropic": -129.8, "principal_values": [-172.2, -109.4, -107.8]}, {"atom": "O80", "isotope": "O-17", "isotropic": -26.0, "principal_values": [-135.1, 28.3, 28.7]}, {"atom": "O214", "isotope": "O-17", "isotropic": -37.1, "principal_values": [-111.9, 0.1, 0.6]}, {"atom": "O209", "isotope": "O-17", "isotropic": -38.7, "principal_values": [-77.8, -19.3, -19.1]}], "localised_orbitals": [{"eV": 0.56, "spin": "down", "filling": 0.0, "share_on_the_near_atoms": 0.88, "largest_shares": {"O80": 0.27, "O214": 0.19, "Zn271": 0.18, "O209": 0.1}}], "included_correction_for_periodic_images_eV": -0.01, "near_atoms_angstrom": {"Zn271": [0.0, 0.0, 0.0], "O197": [-0.28, 0.79, -1.68], "O209": [1.89, -0.24, -0.1], "O214": [-1.89, -0.14, 0.42], "O80": [0.29, -0.31, 1.91], "O94": [-1.07, 2.4, 1.34], "O69": [-0.05, -2.94, 0.51], "Al177": [-2.77, -0.54, -1.06], "In26": [-1.02, -1.98, 2.2], "Zn49": [0.23, 1.72, 2.63], "In32": [2.48, -0.54, 1.87], "O222": [-1.97, -1.97, -1.55], "Al142": [0.64, 0.13, -3.17], "O123": [0.87, -1.69, -2.68], "Al152": [-1.51, 2.07, -2.1], "Al166": [3.11, -0.02, -1.29], "In28": [-2.71, 1.19, 1.91], "O120": [1.06, 3.52, 0.08], "Al155": [-0.74, 3.7, 0.18], "O139": [2.55, 0.41, -2.89], "O124": [-0.08, 3.33, -2.25], "O99": [-2.2, 3.35, -0.91], "Al170": [-1.05, -3.98, -0.53], "Al173": [1.43, 3.77, -1.6], "O73": [4.12, -1.31, -1.95], "Al190": [-0.11, 3.16, -4.12], "O97": [-2.76, -4.48, -0.88], "Al141": [2.68, 2.36, -4.0], "Al151": [3.9, -0.53, -3.75], "O252": [-0.66, 5.47, 0.43], "O125": [2.47, -1.26, -4.8], "Al187": [-3.7, 4.23, -1.23], "Al165": [-3.3, -4.12, -2.55], "In9": [-3.79, -4.49, 1.05], "O249": [-5.02, 3.0, -1.85], "O236": [5.14, 0.75, -3.52], "O233": [3.49, 1.5, -5.41], "O92": [-4.64, 4.76, 0.17], "O217": [4.96, -1.7, -4.6], "O251": [-3.93, 5.16, -2.76], "Al150": [5.27, 1.95, -5.19], "Al147": [3.05, 1.4, -7.14]}}}, {"charge": "−1", "formation_energy_eV": {"HSE06": 6.11, "HISS": 6.77, "r²SCAN": 5.3}, "in_HSE06": {"net_spin_moment_mu_B": 0, "atoms": [{"atom": "Zn271", "bonds_angstrom": {"O197": 1.938, "O209": 1.946, "O214": 2.046, "O80": 2.07}, "bond_angles_degrees": [82.7, 83.6, 94.1, 99.9, 154.6, 165.8], "iao_charge": 1.55}, {"atom": "Zn49", "bonds_angstrom": {"O94": 1.967, "O109": 1.969, "O80": 1.987, "O63": 2.063}, "bond_angles_degrees": [89.3, 98.6, 106.9, 108.2, 124.4, 126.7], "iao_charge": 1.51, "iao_charge_in_the_clean_stack": 1.52}, {"atom": "O88", "bonds_angstrom": {"Ga16": 1.84, "Ga15": 1.881, "Zn51": 2.016}, "bond_angles_degrees": [102.5, 107.7, 128.2], "iao_charge": -0.94, "iao_charge_in_the_clean_stack": -0.97}, {"atom": "O97", "bonds_angstrom": {"Al165": 1.783, "Al170": 1.816, "In9": 2.177}, "bond_angles_degrees": [106.0, 114.0, 133.7], "iao_charge": -0.89, "iao_charge_in_the_clean_stack": -0.86}, {"atom": "Al187", "bonds_angstrom": {"O99": 1.768, "O92": 1.771, "O251": 1.809, "O249": 1.898}, "bond_angles_degrees": [87.7, 94.9, 111.4, 115.5, 117.6, 120.9], "iao_charge": 1.34, "iao_charge_in_the_clean_stack": 1.33}, {"atom": "O124", "bonds_angstrom": {"Al173": 1.698, "Al190": 1.835, "Al152": 1.906}, "bond_angles_degrees": [91.8, 117.8, 139.7], "iao_charge": -0.91, "iao_charge_in_the_clean_stack": -0.89}, {"atom": "Al155", "bonds_angstrom": {"O94": 1.77, "O252": 1.803, "O120": 1.806, "O99": 1.864}, "bond_angles_degrees": [93.7, 97.1, 100.9, 107.3, 131.1, 131.5], "iao_charge": 1.27, "iao_charge_in_the_clean_stack": 1.27}, {"atom": "Al151", "bonds_angstrom": {"O217": 1.787, "O236": 1.797, "O139": 1.865, "O125": 1.925, "O73": 1.946}, "iao_charge": 1.31, "iao_charge_in_the_clean_stack": 1.32}], "new_bonds_angstrom": {"O73–Al151": 1.95, "O80–Zn271": 2.07, "O139–Al141": 2.15, "O197–Zn271": 1.94, "O209–Zn271": 1.95, "O214–Zn271": 2.05}, "broken_bonds_angstrom": {"Zn49–O88": 2.68, "O97–Al187": 2.55, "O124–Al155": 2.71, "Al151–O233": 2.64, "Al165–O222": 2.79}, "largest_move_of_a_host_atom_angstrom": {"within 5 Å": 0.77, "beyond": 0.56}, "included_correction_for_periodic_images_eV": 0.04, "near_atoms_angstrom": {"Zn271": [0.03, -0.17, -0.06], "O197": [-0.28, 0.79, -1.71], "O214": [-1.94, -0.16, 0.49], "O209": [1.97, -0.34, -0.13], "O80": [0.36, -0.33, 1.98], "O69": [-0.04, -2.89, 0.49], "Al177": [-2.75, -0.53, -1.01], "Zn49": [0.22, 1.56, 2.58], "In26": [-1.02, -1.87, 2.18], "O94": [-1.12, 2.46, 1.45], "O222": [-1.92, -1.96, -1.51], "In32": [2.48, -0.55, 1.86], "Al142": [0.62, 0.14, -3.16], "Al152": [-1.46, 2.07, -2.09], "O123": [0.88, -1.69, -2.69], "Al166": [3.14, -0.03, -1.32], "In28": [-2.73, 1.17, 1.9], "O120": [1.02, 3.55, 0.09], "O109": [2.17, 1.72, 2.45], "Al155": [-0.77, 3.74, 0.28], "O139": [2.58, 0.44, -2.92], "O124": [-0.06, 3.34, -2.3], "Al170": [-1.07, -3.9, -0.54], "O99": [-2.17, 3.36, -0.89], "Al173": [1.42, 3.78, -1.58], "O63": [-0.83, 1.55, 4.35], "O73": [4.14, -1.32, -2.0], "Al190": [-0.1, 3.15, -4.13], "O88": [-0.22, 4.09, 3.36], "O97": [-2.77, -4.45, -0.88], "Al151": [3.92, -0.55, -3.77], "Ga15": [-1.72, 3.21, 4.08], "O252": [-0.68, -5.47, 0.45], "O125": [2.48, -1.28, -4.82], "Al187": [-3.69, 4.2, -1.22], "Al165": [-3.31, -4.14, -2.55], "Zn51": [-1.04, -5.33, 2.43], "In9": [-3.78, -4.49, 1.05], "O249": [-5.02, 3.0, -1.85], "O236": [5.17, 0.72, -3.54], "Ga16": [1.29, 4.67, 4.23], "O92": [-4.64, 4.76, 0.17], "O217": [4.96, -1.72, -4.62], "O251": [-3.92, 5.14, -2.75]}}, "higher_forms_without_the_electronic_search": {"r²SCAN": [{"eV_higher": 0.09, "net_spin_moment_mu_B": 0, "new_bonds_angstrom": {"Ga16–O198": 2.19, "In26–O214": 2.25, "O73–Al151": 1.94, "O80–Zn271": 2.03, "O197–Zn271": 1.91, "O209–Zn271": 1.98, "O214–Zn271": 2.12}, "broken_bonds_angstrom": {"In26–O198": 3.42, "Al151–O233": 2.68}}, {"eV_higher": 0.21, "net_spin_moment_mu_B": 0, "new_bonds_angstrom": {"Ga16–O198": 2.19, "In26–O214": 2.25, "O80–Zn271": 2.04, "O197–Zn271": 1.92, "O209–Zn271": 1.96, "O214–Zn271": 2.12}, "broken_bonds_angstrom": {"In26–O198": 3.39, "O97–Al187": 2.46, "Al165–O222": 2.7}}]}}], "to_add_to_HSE06's_formation_energies_eV": {"with Al from amorphous Al₂O₃ that is in equilibrium with the element O": -7.49}, "charges_tried_and_not_held": {"HSE06": {"+1": "a hole lay in the stack's own filled states, wholly or in part"}, "r²SCAN": {"+1": "a hole lay in the stack's own filled states, wholly or in part", "0": "a hole lay in the stack's own filled states, wholly or in part"}}, "agreement_of_the_functionals": {"formation_energies_of_one_sign": "2 of 2"}, "run_times": ["r²SCAN relaxation in our DFT code (270 atoms): 64 s on 16 vCPUs (AMD EPYC).", "search of the defect's forms with the learned potential PET-MAD, 2 runs (270 atoms): 212 to 218 s each on 16 vCPUs (AMD EPYC, Intel Xeon).", "r²SCAN single point with a search for lower states in our DFT code (270 atoms): 129 s on 16 vCPUs (AMD EPYC).", "r²SCAN rough single points on the proposed forms in our DFT code, 4 runs (270 atoms): 129 to 226 s each on 16 vCPUs (AMD EPYC, AMD EPYC 9755, Intel Xeon).", "r²SCAN relaxation in our DFT code, 11 runs (270 atoms): 13 to 41 s each on one H100.", "relaxations with a learned potential, and not DFT, 2 runs (270 atoms): 10 to 19 s each on one shared H100.", "r²SCAN single point with a search for lower states in our DFT code (270 atoms): 18 s on one H100.", "HSE06 relaxation in our DFT code, 2 runs (270 to 540 atoms): 25 to 32 s each on one H200.", "HSE06 single point with a search for lower states in our DFT code (270 atoms): 598 s on 32 vCPUs (AMD EPYC).", "HSE06 relaxation in our DFT code, 7 runs (270 to 540 atoms): 19 to 170 s each on one H100.", "HSE06 single point with a search for lower states in our DFT code, 3 runs (270 atoms): 45 to 48 s each on one H100.", "HISS single point with a search for lower states in our DFT code, 2 runs (270 atoms): 54 to 60 s each on one H100.", "HISS single point with a search for lower states in our DFT code (270 atoms): 909 s on 32 vCPUs (Intel Xeon).", "TASK single point with a search for lower states in our DFT code, 2 runs (270 atoms): 20 to 24 s each on one H100.", "TASK single point with a search for lower states in our DFT code (270 atoms): 136 s on 16 vCPUs (AMD EPYC)."]}